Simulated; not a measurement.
{"formula": "Rb2PbZnO4", "space_group": "I-4", "property": "Bader charges", "method": {"name": "r²SCAN, with Bader's analysis of the density", "program": "our DFT code", "known_error": "In our tests on over 100 crystals, our DFT code's and VASP's mean charges of an element differed by 0.01 e in the median, and by about 0.3 e at most, in perchlorates, where our DFT code's match a calculation with all the electrons."}, "notes": ["A Bader charge is not an oxidation state: in a salt it's usually smaller, and in an alloy it also counts how the atoms share the space.", "Our own script averages the atoms' charges, and gives any maximum of the density on a bond between two like atoms of a non-metal or metalloid to those atoms.", "The values leave out spin–orbit coupling.", "The remaining notes are on the crystal's structure and ground state.", "The gap of an oxide of Zn, Cd, In or tetravalent Sn in r²SCAN is often half the real one."], "structure": {"cell": {"a": 6.149, "c": 7.781}, "sites": [["Rb", "2a", 0, 0, 0], ["Rb", "2c", 0, 0.5, 0.25], ["Pb", "2b", 0, 0, 0.5], ["Zn", "2d", 0, 0.5, 0.75], ["O", "8g", 0.1429, 0.2543, 0.6355]], "relaxed_in": "r²SCAN", "starting_structure": "a calculated one from the Alexandria database"}, "values": {"mean_charges_e": {"Rb": 0.84, "Pb": 1.86, "Zn": 1.3, "O": -1.21}, "mean_basin_volumes_Å3": {"Rb": 24.6, "Pb": 18.6, "Zn": 11.6, "O": 16.9}}, "ground_state": {"method": "r²SCAN", "program": "our DFT code", "energy_above_hull_meV_per_atom": 30, "magnetic_order": "none"}, "run_times": {"this_property": ["Our DFT code, r²SCAN single point with Bader charges (8 atoms, 288 k-points): 15 s on 4 vCPUs (Intel Xeon)."]}}